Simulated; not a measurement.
{"formula": "Ba4TiIr3O12", "space_group": "R-3m", "property": "magnetic moments under pressure", "method": {"name": "r²SCAN, from cells of slightly less and more volume with the shape and atoms relaxed, at 0 K", "program": "dft", "known_error": "In our tests of r²SCAN on three strongly magnetic metals, the net moment's fall with pressure was within 12% of the measured one in two of them, but three times too small in YFe₂, and in 29 crystals whose d ln m/d ln V was 1 or more, another meta-GGA found no magnetic order in half, and typically differed by a factor of two in the rest."}, "notes": ["The values leave out spin–orbit coupling.", "The remaining notes are on the crystal's structure and ground state.", "Without a U, r²SCAN can turn an insulating oxide or halide with moments into a metal.", "r²SCAN can give a metal moments that are too large, or that the real one lacks, and can choose the wrong order."], "structure": {"cell": {"a": 5.739, "c": 28.5}, "sites": [["Ba", "6c", 0, 0, 0.1261], ["Ba", "6c", 0, 0, 0.2888], ["Ti", "3a", 0, 0, 0], ["Ir", "3b", 0, 0, 0.5], ["Ir", "6c", 0, 0, 0.4113], ["O", "18h", 0.1593, 0.8407, 0.456], ["O", "18h", 0.1641, 0.8359, 0.0392]], "relaxed_in": "r²SCAN", "starting_structure": "a guess, made by putting other elements into another crystal's structure, and relaxing or resizing it with learned potentials"}, "values": {"log_moment_slope_with_log_volume": null, "hydrostatic_bulk_modulus_GPa": 140}, "ground_state": {"method": "r²SCAN", "program": "dft", "energy_above_hull_meV_per_atom": 0, "magnetic_order": "ferromagnetic", "kind_of_order_is_decided_in_this_method": false}, "notes_on_the_results": {"notes": ["With 2% less and more volume (steps of 0.02 in ln V), and the shape and atoms relaxed, in the same magnetic order, the pressure changes by +2.95 and −2.66 GPa, which is a bulk modulus of 140 GPa. Each 1% of volume changes a by 0.37% and c by 0.27%.", "The moments are too weak for a slope, at 0.039 μB per atom. From the squeezed cell to the stretched one, the integral of the spin density's size is 0.038, 0.039 and 0.041 μB per atom.", "The remaining notes are on the crystal's structure and ground state.", "The ground state's Fermi level lies about 0.8 eV below a gap of about 1.5 eV, with 3 holes between them for every 20 atoms.", "Spin–orbit coupling takes the ground state's density of states at the Fermi level from 0.33 to 0.40 per eV per atom."]}, "run_times": {"this_property": ["r²SCAN relaxation in a fixed cell, 5 runs (20 atoms, 392 k-points, spin-polarised): from 24 s (2 steps) to 59 s (5 steps) on 16 vCPUs (AMD EPYC), summing to 3.6 min."]}}